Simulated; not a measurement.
{"formula": "MgTa2O6", "space_group": "P4_2/mnm", "property": "relaxed structure and ground state", "method": {"name": "r²SCANh", "program": "dft", "in_general": "The crystal is relaxed with density functional theory in a plane-wave PAW code, using r²SCANh, a hybrid of r²SCAN with a tenth of exact exchange, with spin. DFT starts from a learned potential's guess (PET-MAD or PET-OMat) where that lies near the starting structure, and from the starting structure too where the guess goes far. A few collinear magnetic orders are tried wherever a moment survives, and the relaxation keeps the starting symmetry unless such an order lowers it. All this is at 0 K, for perfectly ordered crystals, without zero-point energy, spin–orbit coupling, a Hubbard U or long-range dispersion forces. Here r²SCAN relaxes each crystal first and searches its magnetic orders. r²SCANh then relaxes it again on a coarser k-mesh, and its energy is corrected to the usual mesh by the change that r²SCAN shows between the two. That leaves an error of about 2 meV per atom in an insulator, and up to 20 in a metal. Where both functionals give a crystal no moments and a gap of over 0.15 eV, and r²SCAN shows that the coarser mesh displaces its structure, that is corrected in the same way."}, "structure": {"cell": {"a": 4.712, "c": 9.176}, "sites": [["Mg", "2a", 0, 0, 0], ["Ta", "4e", 0, 0, 0.3321], ["O", "4f", 0.3108, 0.3108, 0], ["O", "8j", 0.2977, 0.2977, 0.3243]], "relaxed_in": "r²SCANh", "starting_structure": "a measured one from the Crystallography Open Database", "before_relaxation": {"space_group": "P4_2/mnm", "cell": {"a": 4.719, "c": 9.2}, "sites": [["Mg", "2a", 0, 0, 0], ["Ta", "4e", 0, 0, 0.3319], ["O", "4f", 0.308, 0.308, 0], ["O", "8j", 0.297, 0.297, 0.323]]}}, "values": {"volume_Å3_per_atom": 11.32, "density_g_per_cm3": 7.86, "formation_energy_eV_per_atom": -3.15, "band_gap_eV": 4.26, "least_direct_gap_eV": 4.3, "magnetic_order": "none"}, "measured": ["Measured at an unlisted temperature: a = 4.719 Å and c = 9.200 Å (Journal of Solid State Chemistry 142, 263, 1999; COD 2002433). The relaxed volume is 0.6% smaller. In the measured cell, the relaxed fractional coordinates put every atom within 0.02 Å of its measured place."], "notes_on_the_results": {"notes": ["Relaxed MgTa₂O₆: space group P4_2/mnm, 18 atoms in the primitive cell, 11.32 Å³ per atom, 7.86 g/cm³", "Neighbours: Mg has 6 O (2 at 2.07 and 4 at 2.10 Å) [MgO₆ octahedron, angles 80 to 100°]. Ta has 6 O (2 at 1.97 and 4 at 1.99 Å) [TaO₆ octahedron, angles 79 to 98°]. O1 has 2 Ta at 1.99 Å and 1 Mg at 2.07 Å. O2 has 2 Ta at 1.97 and 1.99 Å and 1 Mg at 2.10 Å. The shortest Mg–Ta distance is 3.05 Å and Ta–Ta 3.08 Å.", "Formation energy: −3.150 eV per atom, from hcp Mg (space group P6_3/mmc), bcc Ta (space group Im-3m) and O₂ molecules.", "Magnetism: no moments.", "r²SCAN had relaxed the crystal to 11.40 Å³ per atom.", "Band gap (r²SCANh): 4.26 eV, indirect, from Γ to a point near k = (0.2, 0, 0). At their nearest, the two edges' k-points lie 0.27 Å⁻¹ apart. The least direct gap is 4.30 eV, at Γ. On this structure r²SCAN's gap is 3.43 eV, and its least direct gap is 3.47 eV. Here k is in the reciprocal axes of the conventional cell."]}, "run_times": {"this_calculation": ["r²SCAN single point, 4 runs (18 atoms): from 5 s (18 k-points) to 16 s (192 k-points) on 4 vCPUs, summing to 38 s.", "r²SCAN relaxation (18 atoms, 75 k-points, 6 steps): 8 s on 4 vCPUs (Intel Xeon 6975P-C).", "r²SCANh relaxation (18 atoms, 18 k-points, 5 steps): 50 s on 16 vCPUs (Intel Xeon).", "r²SCAN single point with band energies (18 atoms, 75 k-points, bands at 59 k-points): 6 s on 16 vCPUs (AMD EPYC).", "r²SCAN single point with band energies, 2 runs (18 atoms, 75 k-points): 6 s (bands at 16 k-points) and 8 s (bands at 7 k-points) on 4 vCPUs.", "r²SCANh single point with band energies (18 atoms, 32 k-points, bands at 1 k-point): 21 s on 16 vCPUs (AMD EPYC).", "Together these used 25 vCPU-minutes."]}}